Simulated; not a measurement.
{"formula": "Ba2Ti3S8", "space_group": "C2/m", "property": "relaxed structure and formation energy", "method": {"name": "r²SCAN+rVV10", "program": "dft"}, "notes": ["A learned potential took the relaxation's first steps, and DFT finished it. No distortion of lower symmetry was looked for, except any that an order of spins or orbitals brings, so the crystal may be unstable against one.", "The hull is built from a list of measured and predicted phases of these elements, in the same method. Most of those were relaxed by a learned potential and then loosely by DFT, which in a few left the potential's cell as it was.", "In our tests the cohesive energies of 22 transition metals missed by 0.4 eV per atom on average, and a compound carries its elements' errors in proportion.", "A label such as Ti1 counts that element's sites, in the structure's order.", "The formation energy is relative to bcc Ba, ω-Ti (lower in r²SCAN+rVV10 than its usual form) and orthorhombic S₈.", "Our list of phases has no other structure of this formula, so none was compared."], "caution": "Some of these results are doubtful; see the notes after them.", "values": {"formation_energy_eV_per_atom": -1.768, "energy_above_hull_meV_per_atom": 104, "cohesive_energy_eV_per_atom": 5.14, "band_gap_eV": 0.93, "gap_is_direct": true, "least_direct_gap_eV": 0.93, "density_g_per_cm3": 3.5, "volume_Å3_per_atom": 24.61, "magnetic_order": "none", "dimensions_of_bonding": 3, "is_polar": false, "nearest_neighbours_Å": {"Ti–S": 2.37, "Ba–S": 3.05}, "neighbours": {"Ba": "6 S at 3.05 to 3.12 Å [BaS₆ trigonal prism]", "Ti1": "6 S (4 at 2.41 and 2 at 2.43 Å) [TiS₆ octahedron, angles 85 to 95°]", "Ti2": "6 S (2 at 2.37, 2 at 2.43 and 2 at 2.57 Å) [TiS₆ octahedron, angles 82 to 99°]", "S1": "3 Ti (1 at 2.43 and 2 at 2.57 Å) and 1 Ba at 3.05 Å", "S2": "2 Ti at 2.37 Å (93° apart) and 1 Ba at 3.06 Å", "S3": "2 Ti at 2.41 and 2.43 Å (99° apart) and 2 Ba at 3.07 and 3.12 Å"}, "shortest_distances_of_other_pairs_Å": {"Ti–Ti": 3.44}, "lowest_mixture_of_other_formulas": [{"formula": "BaTiS3", "space_group": "Cc", "share_of_atoms": 0.769, "formation_energy_eV_per_atom": -1.979, "structure_is_from": "Alexandria"}, {"formula": "TiS2", "space_group": "P-3m1", "share_of_atoms": 0.231, "formation_energy_eV_per_atom": -1.515, "structure_is_from": "the Materials Project"}], "energy_above_that_mixture_meV_per_atom": 104}, "structure": {"cell": {"a": 14.73, "b": 7.216, "c": 6.308, "beta": 107.39}, "sites": [["Ba", "4i", 0.2593, 0, 0.8192], ["Ti", "2a", 0, 0, 0], ["Ti", "4h", 0, 0.2615, 0.5], ["S", "4i", 0.0949, 0, 0.3891], ["S", "4i", 0.3947, 0, 0.533], ["S", "8j", 0.0928, 0.2353, 0.888]], "relaxed_in": "r²SCAN+rVV10", "before_relaxation": {"source": "a calculated one from the Alexandria database", "space_group": "C2/m", "cell": {"a": 14.853, "b": 7.287, "c": 6.371, "beta": 107.49}, "sites": [["Ba", "4i", 0.2597, 0, 0.8182], ["Ti", "2a", 0, 0, 0], ["Ti", "4h", 0, 0.2615, 0.5], ["S", "4i", 0.0938, 0, 0.3887], ["S", "4i", 0.3958, 0, 0.5327], ["S", "8j", 0.0929, 0.2335, 0.8867]]}}, "notes_on_the_results": {"notes": ["Through its 6 S, Ba shares edges with 2 Ba and 3 Ti, and corners with 7 Ti. Through its 6 S, Ti1 shares edges with 2 Ba and 4 Ti, and corners with 6 Ba. Through its 6 S, Ti2 shares edges with 2 Ba and 4 Ti, and corners with 4 Ba.", "No lower state came from starting with parallel or opposed spins.", "The band gap is direct, at Γ. The valence bands are as high at a point near k = (0.44, 0, −0.04), to within 0.01 eV. Here k is in the reciprocal axes of the conventional cell.", "At its size, the gap in r²SCAN+rVV10 is typically 20 to 40% too narrow, by our tests, and can be under half the real one."], "on_the_method": {"known_error": "On compounds with a large volume per atom in our tests, it missed measured formation enthalpies by 0.06 eV per atom and volumes by 1.7% on average. Its competing phases and elements may have used any of our builds. Put on one zero, their energies agreed within 0.13 meV per atom in nine of ten, but about one magnetic run in fifty ended in another state."}}, "run_times": {"relaxation_and_ground_state": ["The learned potential PET-MAD, first guess at the structure, which DFT may not use (13 atoms): 17 s on 4 vCPUs (AMD EPYC).", "r²SCAN+rVV10 single point, 2 runs (13 atoms): 9 s (48 k-points, light settings) and 14 s (30 k-points, spin-polarised) on 4 vCPUs (AMD EPYC).", "r²SCAN+rVV10 single point, 3 runs (13 atoms): from 8 s (48 k-points, spin-polarised, light settings) to 11 s (192 k-points) on 16 vCPUs (AMD EPYC), summing to 27 s.", "r²SCAN+rVV10 relaxation (13 atoms, 60 k-points, 5 steps): 10 s on 16 vCPUs (AMD EPYC).", "r²SCAN+rVV10 single point with band energies, 3 runs (13 atoms, 75 k-points): from 7 s (bands at 16 k-points) to 16 s (bands at 114 k-points) on 16 vCPUs (AMD EPYC), summing to 30 s.", "Together these used 21 vCPU-minutes."]}}